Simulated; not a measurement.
{"formula": "BaAu2(SO4)4", "space_group": "C2/m", "property": "quasiparticle band gap", "method": {"name": "G₀W₀ from r²SCAN, without phonons or spin–orbit coupling, but for the values that name the coupling", "program": "dft", "known_error": "In our tests on 25 oxides such as SnO₂, CaO and LaAlO₃, G₀W₀ from r²SCAN missed 12 measured band gaps by 0.4 eV on average, either way, and lay 0.3 above 13 edges of absorption."}, "notes": ["For the gap with spin–orbit coupling, each band edge is moved as the coupling moves it in r²SCAN.", "Excitons absorb light below this gap: by some tens of meV in a covalent semiconductor, by up to several tenths of an eV in an oxide, and by 1 to 4 eV where molecular ions or separate groups, such as NO₂⁻ or VO₄³⁻, hold them.", "The DFT code gives the quasiparticle levels, and our own scripts extrapolate them in plane waves and k-points and interpolate them onto a denser mesh of k-points.", "Coordinates of k are in the reciprocal axes of the conventional cell."], "caution": "Some of these results are doubtful; see the notes after them.", "values": {"band_gap_eV": 4.69, "gap_type": "indirect, but nearly direct", "valence_top_at": "zone-boundary point k = (0, 0, 0.5)", "conduction_bottom_at": "zone-boundary point k = (0, 1, 0)", "least_direct_gap_eV": 4.7, "least_direct_gap_at": "zone-boundary point k = (0, 0, 0.5)", "numerical_error_eV": 0.06, "quasiparticle_weight_at_valence_top": 0.76, "quasiparticle_weight_at_conduction_bottom": 0.77, "gap_between_the_same_states_in_r²SCAN_eV": 2.29, "gap_between_the_same_states_with_bare_exchange_eV": 11.8, "band_gap_with_spin_orbit_eV": 4.74, "least_direct_gap_with_spin_orbit_eV": 4.76}, "structure": {"cell": {"a": 9.74, "b": 9.14, "c": 9.209, "beta": 112.21}, "sites": [["Ba", "2a", 0, 0, 0], ["Au", "2c", 0, 0, 0.5], ["Au", "2d", 0, 0.5, 0.5], ["S", "8j", 0.1579, 0.2494, 0.7262], ["O", "8j", 0.0208, 0.3483, 0.6634], ["O", "8j", 0.1369, 0.1637, 0.8474], ["O", "8j", 0.1583, 0.1515, 0.5909], ["O", "8j", 0.2077, 0.1662, 0.23]], "relaxed_in": "r²SCAN", "starting_structure": "a calculated one from the Materials Project"}, "ground_state": {"method": "r²SCAN", "program": "dft", "energy_above_hull_meV_per_atom": 0, "band_gap_eV": 2.29, "band_gap_with_spin_orbit_eV": 2.34, "magnetic_order": "none"}, "notes_on_the_results": {"notes": ["Other k-points, in another valley or along a flat band, lie so near an edge in energy that whether the gap is direct is too close to tell. Taken at face value, the valence band is 0.01 eV lower at Γ than at the zone-boundary point k = (0, 0, 0.5), and the conduction band is 0.02 eV higher at the zone-boundary point k = (0.5, 0.5, 0) than at the zone-boundary point k = (0, 1, 0).", "On 18 k-points, with the screening and the empty bands cut off at 100 eV, G₀W₀'s gap is an unconverged 4.64 eV. Extrapolating the mesh, from 9 and 18 points, changes that by 0.00 eV. Extrapolating the basis, by runs with harder PAW files and cutoffs of up to 260 eV on a coarser mesh, and by a remainder that is fitted to higher cutoffs in small cells, changes it by +0.05 eV. An edge lies between the mesh's points, where the correction is interpolated. The numerical error is about ±0.06 eV, mostly from the basis.", "G₀W₀ more than doubles r²SCAN's gap, so it depends more than usual on that start. In our tests on 14 such crystals, a start from HSE06 gave 0.1 to 1.3 eV more, with a median of 0.45."]}, "run_times": {"this_property": ["G₀W₀@r²SCAN quasiparticle energies with their ground state, 3 runs (23 atoms): from 14 s (9 k-points, 946 bands, 100 eV screening cutoff) to 1.7 min (2 k-points, 3,697 bands, 260 eV screening cutoff) on 16 vCPUs (AMD EPYC), summing to 2.6 min.", "G₀W₀@r²SCAN quasiparticle energies with their ground state, 3 runs (23 atoms, 2 k-points): from 20 s (946 bands, 100 eV screening cutoff) to 1.9 min (1,910 bands, 165 eV screening cutoff) on 4 vCPUs (AMD EPYC), summing to 3.0 min.", "r²SCAN single point with band energies, 2 runs (23 atoms, 32 k-points): 13 s (bands at 1 k-point) and 17 s (bands at 8 k-points) on 4 vCPUs (AMD EPYC).", "r²SCAN+SOC single point with band energies (23 atoms, 32 k-points, with a search for the band edges over many further k-points): 38 s on 16 vCPUs (AMD EPYC).", "Together these used 66 vCPU-minutes."]}}